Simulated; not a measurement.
{"material": "amorphous B₅₀Mg₄₀Si₁₀ oxide", "nominal_atomic_percent": {"B": 21.28, "Mg": 17.02, "O": 57.45, "Si": 4.26}, "how_its_cells_were_made": "The learned potential PET-MAD-S 1.6 cooled 6 melts of about 99 atoms (starting temperature 2900 to 3100 K) at 79 to 86 K/ps, with its pressure corrected to DFT's, to 45% of their starting temperature, and then to 300 K in a few ps. VASP, in r²SCAN+rVV10 without spin, then relaxed each glass's atoms and volume at 0 K. Springs kept the hot anions from pairing. So fast a quench leaves more disorder than a real glass has, and the composition may really crystallise or unmix.", "cell": "Number 1 of 6. One cell's values scatter about the glass's.", "atoms_in_the_cell": {"B": 22, "Mg": 17, "O": 58, "Si": 4}, "structure": {"method": "A learned potential's quench, last relaxed in r²SCAN+rVV10 by our DFT code.", "cubic_cell_side_angstrom": 10.336, "positions_angstrom": {"B": [[1.24, 4.3, 0.66], [5.66, 5.11, 0.09], [9.47, 1.64, 0.65], [8.73, 6.64, 1.04], [7.16, 5.0, 2.03], [10.15, 2.18, 6.81], [2.02, 6.94, 8.49], [9.77, 6.71, 4.32], [6.69, 1.11, 1.99], [8.51, 9.3, 7.74], [7.72, 9.69, 5.43], [9.07, 6.21, 9.02], [7.25, 6.99, 4.64], [3.4, 3.9, 6.23], [0.41, 8.4, 7.96], [2.74, 8.05, 1.73], [10.06, 3.25, 2.36], [7.8, 2.3, 9.33], [0.84, 8.46, 3.28], [4.01, 7.8, 7.32], [3.49, 10.04, 0.29], [6.35, 1.97, 4.3]], "Mg": [[1.9, 6.49, 5.95], [4.79, 7.73, 9.73], [6.36, 4.62, 5.13], [1.67, 0.56, 2.05], [8.87, 1.76, 4.58], [1.34, 1.35, 9.4], [6.56, 6.45, 7.59], [5.94, 2.8, 7.15], [1.13, 10.05, 5.78], [8.31, 9.58, 10.26], [1.24, 4.08, 8.22], [5.18, 8.42, 4.75], [5.05, 1.3, 9.94], [1.46, 4.38, 3.86], [8.15, 8.97, 2.8], [5.86, 9.92, 7.48], [4.66, 3.24, 2.47]], "O": [[6.82, 4.76, 0.68], [2.89, 1.73, 2.94], [0.86, 8.28, 6.69], [6.37, 9.85, 5.63], [9.74, 9.27, 8.41], [4.5, 4.62, 0.72], [1.09, 9.73, 3.63], [4.74, 4.02, 6.17], [8.13, 7.03, 8.57], [1.98, 5.48, 0.52], [2.63, 9.28, 1.13], [10.21, 1.17, 5.94], [3.61, 7.68, 6.05], [6.97, 2.48, 5.39], [4.7, 1.15, 7.55], [10.16, 2.96, 3.66], [6.41, 4.52, 3.07], [7.17, 4.58, 7.08], [2.13, 0.37, 7.81], [8.26, 5.85, 2.12], [0.37, 2.33, 8.0], [0.52, 5.99, 4.61], [4.2, 9.73, 3.65], [1.32, 3.36, 10.08], [1.8, 7.67, 2.62], [6.28, 6.59, 5.54], [9.37, 5.98, 0.01], [9.18, 2.68, 1.48], [3.21, 7.68, 8.49], [5.65, 1.77, 1.4], [5.3, 8.08, 7.73], [4.68, 9.62, 10.15], [0.22, 0.83, 0.74], [0.92, 7.61, 8.98], [7.14, 1.68, 3.23], [8.52, 6.41, 4.8], [2.96, 0.86, 5.47], [4.98, 1.98, 4.19], [9.71, 5.32, 8.06], [2.04, 5.78, 7.85], [2.87, 2.95, 7.19], [8.54, 1.34, 10.01], [9.93, 7.89, 3.56], [6.86, 7.86, 3.7], [8.58, 7.99, 1.08], [3.72, 7.14, 1.31], [6.52, 2.12, 8.95], [8.49, 3.4, 8.98], [0.62, 4.2, 1.9], [2.48, 4.57, 5.52], [3.06, 0.98, 0.09], [9.34, 3.28, 6.39], [8.4, 10.15, 4.37], [7.47, 9.75, 8.49], [3.2, 4.76, 2.83], [5.54, 5.96, 9.39], [8.48, 9.04, 6.41], [7.34, 0.0, 1.56]], "Si": [[8.64, 4.18, 7.57], [3.75, 0.87, 4.0], [3.31, 5.51, 1.43], [3.16, 1.31, 7.05]]}}, "density": {"method": "The volume that VASP's r²SCAN+rVV10 gave after the learned potential's quench.", "known_error": "It was 4% from the measured density (root mean square) in 45 oxide glasses and dense films.", "g_per_cm3": 2.54}, "thermal_conductivity": {"method": "Calculated by the harmonic theory of Allen and Feldman, in r²SCAN+rVV10 without spin, by our plane-wave PAW DFT code. That relaxed the cell's atoms again at its volume, to 0.003 eV/Å, and found its force constants by perturbation theory, at 500 eV and Γ. They were interpolated to 4×4×4 wavevectors, with the long-ranged forces of the Born charges. A mode's diffusivity sums its couplings to the others by the heat flux, and we gave that sum's delta function a Gaussian's standard deviation of 1.6 meV, which is four spacings of the lower half of the modes. The modes have Bose–Einstein statistics, and the structure is frozen at every temperature. Anharmonicity, the long free paths of sound waves, any electrons' heat and a film's interfaces are left out.", "known_error": "It usually reads low, and it failed its check on films. For about 55 bulk oxide glasses at room temperature, it gave a median 0.8 of the measured value, and 0.65 to 1.1 for eight in ten. About a quarter of those were measured as diffusivities, which we multiplied by our own heat capacities. For 19 oxide and nitride films the median was 0.8 too, but that range was 0.5 to 1.6, and it predicted the changes between one laboratory's films no better than assuming none. In–Zn and In–Ga–Zn oxides read 0.45 to 0.75, and no oxide of Hf or Zr could be checked. Other temperatures are nearly unchecked, and the cold values can be much lower still, as Si₃N₄'s was at 100 K.", "at_300_k_w_per_m_k": 0.917, "along_x_y_and_z_at_300_k_w_per_m_k": [0.95, 0.856, 0.946], "by_temperature_w_per_m_k": {"100 K": 0.476, "150 K": 0.661, "200 K": 0.781, "250 K": 0.861, "300 K": 0.917, "400 K": 0.993, "500 K": 1.04, "600 K": 1.07}}, "dielectric_response": {"method": "Perturbation theory in r²SCAN+rVV10 by our DFT code, on a shifted 2×2×2 mesh, with the ions' part from the harmonic modes at Γ. One soft mode can dominate that part in a cell.", "known_error": "These weren't themselves checked against measurements. In 356 oxide cells both constants were a median 2% above those of a method in VASP, whose static constant erred by about 25% against measured oxides. That one was 1.6 to 1.8 times too high for five of nine films with much La or Zr, and only 0.4 to 0.6 of the four highest measured constants, those of Nb₂O₅, SrTa₂O₆, LaLuO₃ and a bismuth borate.", "electronic_dielectric_constant": 2.52, "static_dielectric_constant": 6.33, "mean_born_charges_e": {"B": 2.1, "Mg": 2.06, "O": -1.61, "Si": 3.02}}, "run_times": ["r²SCAN+rVV10 relaxation, perturbation theory with a field and Allen–Feldman sums in our DFT code (101 atoms): 311 s on 16 vCPUs (AMD EPYC)."]}